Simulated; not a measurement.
{"formula": "Zr2Pd2AlBi", "space_group": "I-42d", "property": "Seebeck coefficient against doping and temperature", "of": {"carriers": "holes"}, "method": {"name": "Boltzmann equation at a constant relaxation time, on HSE06's bands with spin–orbit coupling, as our own script fitted them to its levels and r²SCAN's", "program": "The DFT code and BoltzTraP2 26.3.1", "known_error": "In our tests on 16 doped crystals with gaps under 1 eV in r²SCAN, it missed 66 measured coefficients by 20 μV/K in the median, and nine in ten by under 70."}, "notes": ["BoltzTraP2 interpolated the bands from 170 k-points that symmetry leaves distinct, and misses further points near the edges by about 4 meV.", "In an intermetallic compound of a transition metal, HSE06 can make the gap far too wide.", "Each mass is that of one parabolic band with as many holes and the same conductivity or Seebeck coefficient. Those are of the holes alone, and count the undoped crystal's own among them.", "The values without an axis are for grains of all orientations side by side.", "While one sign of carrier conducts, the coefficient depends on how the relaxation time changes with energy, and not on its length. The second set of values has scattering in proportion to the density of states, which in doped crystals missed measurements by more, nearly always falling short, and sometimes had the wrong sign.", "Doping only moves the Fermi level in the static crystal's bands, which is crude at 10²¹ per cm³. Phonon drag and polarons are left out, and whether the crystal can be so doped or so heated isn't calculated.", "The remaining notes are on the crystal's structure and ground state.", "In an intermetallic compound, boride, carbide or silicide of a transition metal, the gap in r²SCAN can be too wide as well as too narrow."], "caution": "Some of these results are doubtful; see the notes after them.", "values": {"net_doping_per_cm3": [1e+18, 1e+19, 1e+20, 1e+21], "seebeck_coefficient_microvolt_per_K": {"300 K": [625, 427, 236, 91], "600 K": [580, 524, 330, 151], "900 K": [-187, 253, 372, 186]}, "seebeck_coefficient_with_scattering_by_density_of_states_microvolt_per_K": {"300 K": [559, 362, 178, 40], "600 K": [155, 448, 261, 90], "900 K": [-372, -143, 293, 129]}, "seebeck_coefficient_by_axis_microvolt_per_K": {"a": {"300 K": [630, 432, 241, 97], "600 K": [583, 531, 337, 156], "900 K": [-178, 262, 376, 188]}, "c": {"300 K": [614, 416, 224, 73], "600 K": [571, 506, 311, 135], "900 K": [-213, 226, 358, 177]}}, "conductivity_over_relaxation_time_1e18_per_ohm_m_s": {"300 K": [0.019, 0.19, 1.9, 18], "600 K": [0.02, 0.17, 1.7, 16], "900 K": [0.21, 0.23, 1.5, 14]}, "conductivity_over_relaxation_time_by_axis_1e18_per_ohm_m_s": {"a": {"300 K": [0.02, 0.2, 2.0, 20], "600 K": [0.022, 0.19, 1.9, 18], "900 K": [0.24, 0.25, 1.7, 16]}, "c": {"300 K": [0.018, 0.17, 1.7, 13], "600 K": [0.016, 0.14, 1.4, 11], "900 K": [0.17, 0.17, 1.1, 9.5]}}, "undoped_seebeck_coefficient_microvolt_per_K": {"600 K": -302, "900 K": -238}, "undoped_seebeck_coefficient_with_scattering_by_density_of_states_microvolt_per_K": {"600 K": -543, "900 K": -381}, "undoped_seebeck_coefficient_by_axis_microvolt_per_K": {"a": {"600 K": -304, "900 K": -230}, "c": {"600 K": -300, "900 K": -261}}, "undoped_conductivity_over_relaxation_time_1e18_per_ohm_m_s": {"600 K": 0.012, "900 K": 0.23}, "undoped_conductivity_over_relaxation_time_by_axis_1e18_per_ohm_m_s": {"a": {"600 K": 0.014, "900 K": 0.25}, "c": {"600 K": 0.0095, "900 K": 0.18}}, "undoped_carriers_of_each_sign_per_cm3": {"600 K": 2e+17, "900 K": 4e+18}, "fermi_level_below_the_valence_band_top_eV": {"300 K": [-0.12, -0.06, 0.01, 0.12], "600 K": [-0.3, -0.18, -0.06, 0.09], "900 K": [-0.39, -0.32, -0.15, 0.05]}, "conductivity_mass_in_electron_masses": {"300 K": [1.5, 1.5, 1.5, 1.6], "600 K": [1.6, 1.6, 1.6, 1.8], "900 K": [1.9, 1.9, 1.9, 2.1]}, "seebeck_mass_in_electron_masses": {"300 K": [2.8, 2.8, 2.8, 3.2], "600 K": [3.0, 3.0, 3.0, 3.1], "900 K": [2.9, 2.9, 2.9, 2.8]}, "highest_power_factor_over_relaxation_time_1e10_W_per_m_K2_s": {"300 K": 15, "600 K": 36, "900 K": 47}, "doping_at_that_power_factor_per_cm3": {"300 K": 1e+21, "600 K": 1e+21, "900 K": 1e+21}, "seebeck_coefficient_at_that_power_factor_microvolt_per_K": {"300 K": 91, "600 K": 151, "900 K": 186}, "with_a_coefficient_of_at_least_100_microvolt_per_K": {"highest_power_factor_over_relaxation_time_1e10_W_per_m_K2_s": {"300 K": 14}, "doping_at_that_power_factor_per_cm3": {"300 K": 8e+20}, "seebeck_coefficient_at_that_power_factor_microvolt_per_K": {"300 K": 101}}, "gap_of_these_bands_eV": 0.68}, "structure": {"cell": {"a": 6.343, "c": 12.669}, "sites": [["Zr", "8c", 0, 0, 0.2448], ["Pd", "8d", 0.2329, 0.25, 0.125], ["Al", "4a", 0, 0, 0], ["Bi", "4b", 0, 0, 0.5]], "relaxed_in": "r²SCAN", "starting_structure": "a calculated one from the Open Quantum Materials Database"}, "ground_state": {"method": "r²SCAN", "program": "dft", "energy_above_hull_meV_per_atom": 13, "magnetic_order": "none"}, "notes_on_the_results": {"notes": ["The bands are r²SCAN's, corrected by a fit to HSE06's own levels at 35 k-points. Near the edges the fit misses a point that is left out of it by about 4 meV, on average.", "The bands have a gap of 0.68 eV, against a gap of 0.58 eV in r²SCAN with spin–orbit coupling. HSE06 was made self-consistent on a thin k-mesh, which can widen a narrow gap by about 0.05 eV.", "Within 0.3 eV of their top, the valence bands have maxima at Γ (one valley, shared by 2 bands), at Γ (one valley, 0.11 eV lower) and at the zone-boundary point k = (0, 0, 1) (one valley, 0.17 eV lower). Here k is in the reciprocal axes of the conventional cell. Valleys with a barrier of under 15 meV between them count as one.", "The undoped crystal's own electrons and holes change the coefficient by 10 μV/K or more up to 10¹⁸ per cm³ at 600 K and up to 10¹⁹ at 900 K, and the second set's often at heavier doping and lower temperature too. Those values, of which some even have their sign reversed, hang on the gap, and on giving electrons and holes the same relaxation time.", "The undoped values hang on the gap, and the coefficient above all on the assumption that electrons and holes have the same relaxation time. At 300 K the gap is too wide for the sums to give them.", "The highest power factor is sought among the dopings of 10¹⁷ to 10²¹ per cm³ that give the coefficient the carriers' own sign, and leave the Fermi level within 0.5 eV of the gap. At 300, 600 and 900 K it is still rising at one of those limits. At 300 K its coefficient is under 100 μV/K in size, so the carriers' own conduction of heat would leave a poor thermoelectric."]}, "run_times": {"this_property": ["r²SCAN+SOC single point with band energies, 5 runs (12 atoms, 75 k-points): from 9 s (bands at 5 k-points) to 89 s (bands at 83 k-points) on 16 vCPUs, summing to 3.4 min.", "Gaussian-process model of a hybrid's correction to the bands, 3 runs: 1 to 2 s each on 4 vCPUs (AMD EPYC), summing to 5 s.", "HSE06+SOC single point with band energies, 2 runs (12 atoms, 16 k-points, light settings): 1.9 min (bands at 12 k-points) and 8.8 min (bands at 18 k-points) on 16 vCPUs.", "BoltzTraP2, band interpolation and Boltzmann transport (12 atoms, 26 bands, 170 irreducible k-points): 7 s on 4 vCPUs (AMD EPYC).", "BoltzTraP2, band interpolation and search for valleys (12 atoms, 26 bands, 170 irreducible k-points): 4 s on 4 vCPUs (AMD EPYC).", "Together these used 3.8 vCPU-hours."]}}